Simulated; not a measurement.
{"formula": "InSn", "space_group": "P4/mmm", "property": "Mössbauer parameters", "of": {"nucleus": "119Sn"}, "method": {"name": "r²SCAN", "program": "dft", "known_error": "In our tests its isomer shifts missed 27 measured ones by 0.12 mm/s on average, and its splittings were typically a quarter off, and too large for tin(II)."}, "notes": ["The parameters are for atoms at rest. Velocities are for the γ ray of 23.87 keV. The splitting has the sign of eQVzz, for the excited level's tabulated quadrupole moment Q of −132 mb (Stone, IAEA, INDC(NDS)-0833, 2021).", "The isomer shift is against CaSnO₃ or SnO₂, from the density at the nucleus by a straight line that is fitted to the measured shifts of 27 sites. How well it ranks similar crystals hasn't been tested.", "Spin–orbit coupling is left out, which can move the gradients at and beside In and Sn. In our tests it moved some heavy elements' by next to nothing, and Bi's in Bi₂Se₃ by over half.", "The remaining notes are on the crystal's structure and ground state.", "r²SCAN puts grey tin, the reference for Sn, about 0.1 eV per atom too far below white tin, the metal (against the real difference in Mehl et al., arXiv:2010.07168). So a metal's formation energy can be about 0.1 eV too high for each Sn atom, as our fit to measured intermetallics also finds, with a wide scatter. That changes its energy above the hull only where elemental Sn is a competing phase."], "values": {"sites": {"Sn": {"isomer_shift_mm_per_s": 2.82, "quadrupole_splitting_mm_per_s": -0.51, "Vzz_1e21_V_per_m2": 6.11, "asymmetry": 0, "Vzz_axis": "along c"}}}, "structure": {"cell": {"a": 3.172, "c": 5.377}, "sites": [["In", "1a", 0, 0, 0], ["Sn", "1d", 0.5, 0.5, 0.5]], "relaxed_in": "r²SCAN", "starting_structure": "a calculated one from the Alexandria database"}, "ground_state": {"method": "r²SCAN", "program": "dft", "energy_above_hull_meV_per_atom": 121, "magnetic_order": "none"}, "notes_on_the_results": {"notes": ["By Löwdin's projections, Sn's valence shell holds 1.62 s and 2.28 p electrons, of which the p orbital along the axis of Vzz holds 0.72 electrons, and the two across it 0.78 each on average. These counts move charge from anions to cations, so they compare only between sites with like neighbours, and to about 0.03 electron. In our tests an imbalance of under 0.2 electron followed the gradient poorly. In a few test crystals an s electron was worth about +3.6 mm/s of shift, and a p electron −0.4."]}, "run_times": {"this_property": ["r²SCAN single point with electric field gradients, 2 runs (2 atoms): 16 s (7,128 k-points) and 34 s (18,144 k-points) on 4 vCPUs (Intel Xeon).", "r²SCAN single point (2 atoms, 3,872 k-points): 12 s on 4 vCPUs (Intel Xeon).", "Together these used 4.1 vCPU-minutes."]}}